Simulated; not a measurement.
{"formula": "Cs2HfMo3O12", "space_group": "C2/c", "property": "band gap", "method": {"name": "HSE06, without phonons or spin–orbit coupling, but for the values that name the coupling", "program": "dft"}, "notes": ["The change that spin–orbit coupling makes to the gap is from HSE06 made self-consistent with it.", "Coordinates of k are in the reciprocal axes of the conventional cell."], "values": {"band_gap_eV": 5.28, "gap_type": "indirect, but nearly direct", "valence_top_at": "zone-boundary point k = (0.5, 0.5, −0.5)", "conduction_bottom_at": "zone-boundary point k = (1, 0, 0)", "least_direct_gap_eV": 5.31, "least_direct_gap_at": "zone-boundary point k = (1, 0, 0)", "band_gap_with_spin_orbit_eV": 5.27, "least_direct_gap_with_spin_orbit_eV": 5.3}, "structure": {"cell": {"a": 19.428, "b": 6.985, "c": 10.799, "beta": 105.45}, "sites": [["Cs", "8f", 0.1665, 0.4666, 0.0649], ["Hf", "4a", 0, 0, 0], ["Mo", "4e", 0, 0.6129, 0.25], ["Mo", "8f", 0.1305, 0.096, 0.32], ["O", "8f", 0.0105, 0.2407, 0.8928], ["O", "8f", 0.0741, 0.4688, 0.2691], ["O", "8f", 0.0764, 0.1395, 0.4316], ["O", "8f", 0.0807, 0.0983, 0.1514], ["O", "8f", 0.1657, 0.1305, 0.8534], ["O", "8f", 0.2032, 0.2476, 0.3469]], "relaxed_in": "r²SCAN", "starting_structure": "a measured one from the Crystallography Open Database"}, "ground_state": {"method": "r²SCAN", "program": "dft", "energy_above_hull_meV_per_atom": 0, "band_gap_eV": 4.22, "band_gap_with_spin_orbit_eV": 4.21, "magnetic_order": "none"}, "notes_on_the_results": {"notes": ["The remaining notes are on the crystal's structure and ground state.", "The crystal's relaxation began in space group Cc with 36 atoms in the primitive cell, and ended within 0.03 Å of the higher symmetry of space group C2/c."], "on_the_method": {"known_error": "In our tests on 35 oxides of early transition metals to which it gave over 4 eV, HSE06's gap was always wider than the measured one, mostly an edge of absorption, by 1.0 eV on average."}}, "run_times": {"this_property": ["HSE06 single point with band energies, 2 runs (36 atoms, 9 k-points): 63 s (bands at 5 k-points) and 84 s (bands at 2 k-points) on 16 vCPUs.", "HSE06+SOC single point with band energies (36 atoms, 9 k-points, bands at 2 k-points): 7.9 min on 32 vCPUs (Intel Xeon).", "Together these used 4.8 vCPU-hours."]}}